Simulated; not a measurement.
{"step": "Rh(Me-amd)(CO)2* → Rh(Me-amd)(CO)* + CO*", "covered_by": "O*, 16 in the cell, or 10.2 a nm²", "abbreviations": {"Me-amd": "N,N'-dimethylacetamidinate, C4H9N2"}, "face": "Rh(111)", "about": "Part of a network of reactions for the thermal atomic layer deposition of Rh on itself. The slab was cut from the crystal at rev-vdW-DF2's lattice (a = 3.811 Å), and is 6.6 Å thick, with its lowest 50% of atoms held. In rev-vdW-DF2's tests of this slab with Cl, CO and an adatom, a finer k-mesh than the energies' moved an energy of adsorption by up to 0.01 eV (0.6%), a wider cell (where the site was the same) by 0.04 eV (2.1%), and more held layers by 0.06 eV (3.0%), where the percentages are of those energies' mean size. The clean slab has no moment in rev-vdW-DF2, but r²SCAN+rVV10 has a magnetic state that is 3 meV an atom lower, which isn't used.", "method": "Plane-wave PAW DFT in our DFT code. rev-vdW-DF2 made the structures and vibrations, from starts that learned potentials proposed, and r²SCAN+rVV10, optB88-vdW and RPBE are single points on those structures. optB88-vdW is close kin to rev-vdW-DF2, so their agreement shows little. RPBE has no dispersion, so it binds large fragments too weakly, to the slab and to each other. A star marks what is adsorbed. Energies are electronic, with no zero-point energy unless they say so. PET-MAD ran with D3 dispersion. The slab is Rh100, with its lowest 50 atoms held, in a cell of 1.57 nm² by 25 Å, with a dipole correction. Its k-mesh is 2×2 shifted for structures and 3×3 for energies, which are extrapolated from a Gaussian smearing of 0.2 eV. Each energy had a search for lower electronic states. rev-vdW-DF2's also tested for a magnet, and the other methods have spin only where it found one. In a bond or a structure the slab's atoms are marked (s) and the layer's (l), and z is from the slab's highest atom under the layer alone. Atoms count as bonded within 1.22 times the sum of their covalent radii plus 0.1 Å, and hollows of different stacking aren't told apart. Wavenumbers are with the slab held still, so by the reduced mass the stretch of a bond to one of its atoms is too low, by up to about half where that atom is much the lighter. The layer is held still too, so the stretch of a heavy atom's bond to one of its light atoms can be several times too low. The layer's copies are spectators, and whatever the equation names is added to them. Every structure has that same count, which stay whole on the slab but are arranged anew, and its energy is taken against the layer alone, as its own search arranged it, which needn't be the lowest way. What is added can squeeze the spectators into the rest of a small cell, which can cost more than on a wide face at this coverage. Only a metal atom that is added, bare or in a complex, may bond to spectators, and not if one of its ligands is their like. Any other bond to one counts as another species, and so as another step. Whether such a layer would form, or last at a process's temperature, isn't tested here. Each reactant and product is at its lowest found, in a cell of its own with the whole layer. But Rh(Me-amd)(CO)2* was sought by landing the free molecule, so a lower form may lie behind a barrier. A path may pass through such a form, and the values still count from the given one.", "the_layer_alone_in_rev-vdW-DF2": {"copies_by_their_bonds": {"O to 3 Rh": 16}}, "search": "The learned potential PET-MAD began 18 scans and 40 guesses with the bonds half made, tried tops in 80 further arrangements of the spectators, and refined the lowest. DFT tried 3 of its lowest paths, and a lower one may exist. Moves between sites, of the spectators too, are taken to be faster than the step.", "known_errors": ["Against 15 barriers of small molecules on Ru, Rh, Ir and NiAl, derived from measurements (three are those of functionals that match molecular beams, one of them RPBE), the mean absolute error was 0.41 eV (46% of the mean size) in rev-vdW-DF2, 0.50 (55%) in r²SCAN+rVV10, 0.35 (39%) in optB88-vdW and 0.16 (18%) in RPBE. On average rev-vdW-DF2 put the 7 from the gas 0.56 eV (77%) too low, the 5 splittings on the surface 0.29 eV (31%) too low and the 3 recombinations 0.28 eV (22%) too high. In rev-vdW-DF2, 29 differences between them of over 0.2 eV (0.87 on average) were 58% off, and 86% had the right sign. So rev-vdW-DF2 missed our pass mark (0.2 eV and 25%, with differences under 50% off and 85% right in sign). RPBE met it. Trends between faces are barely tested. No measured case had a halogen, a precursor or a large ligand, or was on Mo or a silicide.", "In all 26 whole reactions that were checked against tabulated enthalpies (of metal halides, carbonyls and RuO₄), all four methods put the way from the gaseous precursor to the film too far uphill, by a mean 1.6 to 1.9 eV a molecule (47% to 57% of the mean size). Their spread doesn't show this error, and how it's shared among the steps is unknown.", "That check is of clean faces. Among spectators only two values were checked, water's binding among O on Ru and CO's barrier to burning among O on Rh (with 0.44 of a layer, against the measured 0.5), and the mean absolute error was 0.18 eV (20% of the mean size) in rev-vdW-DF2, 0.33 (37%) in r²SCAN+rVV10, 0.18 (21%) in optB88-vdW and 0.27 (30%) in RPBE. These are too few for a pass.", "A lower arrangement may exist. A fragment that is no step's reactant has seldom had such a start.", "Of 161 random states and tops on covered faces, a search twice as long from another seed found one lower by over 0.1 eV for 29 (18%), by 1.12 eV at most, and only a higher one for 25. It found one for 1 of the 2 that had none.", "In 14 random cases with no spin in the narrower cells, VASP's r²SCAN+rVV10 gave the saddles' heights over their two ends within 0.008 eV of this program's on average (1.0% of their mean size), and 0.04 eV at worst."], "outcome": "The top is a saddle that was converged on DFT's forces, with a negative curvature along its mode. DFT relaxations from its two sides gave the structures before and after it. Those could stop at 0.05 eV/Å, so either may be a shelf and no true minimum.", "top_above_the_reactants_eV": {"covered": {"rev-vdW-DF2": 0.28, "r²SCAN+rVV10": 0.53, "optB88-vdW": 0.31, "RPBE": -0.46, "range": "0.99 eV, 251% of their mean size (0.25 eV without RPBE)"}}, "top_above_the_free_molecule_eV": {"covered": {"rev-vdW-DF2": -1.51, "r²SCAN+rVV10": -2.08, "optB88-vdW": -1.64, "RPBE": 0.68, "range": "2.76 eV, 187% of their mean size (0.57 eV without RPBE)", "signs": "differ, but only by RPBE's"}, "clean": {"rev-vdW-DF2": -3.36, "r²SCAN+rVV10": -3.95, "optB88-vdW": -3.3, "RPBE": -0.58}}, "rise_of_the_top_from_the_clean_face_eV": {"rev-vdW-DF2": 1.85, "r²SCAN+rVV10": 1.87, "optB88-vdW": 1.66, "RPBE": 1.26, "range": "0.61 eV, 37% of their mean size (0.21 eV without RPBE)", "signs": "agree"}, "entrance": "PET-MAD pressed the molecule through the layer onto the slab and lifted it off in several ways, and DFT relaxed only the highest point of the lowest one or two, with the height of its centre held and springs that keep its bonds from stretching far, which can raise it. A point whose layer then moved by over 0.8 Å is passed over, so the easiest way in may be lower. It lay 3.4 Å from the slab, and at -0.26 eV against the free molecule in rev-vdW-DF2. So no clear barrier over the gas was seen, but the potential may hide one further in.", "rates": {"about": "By transition-state theory, at kT/h over the highest in free energy of the top and the two sides, with no tunnelling, diffusion or count of equivalent paths. Where two fragments meet, a constant is per site, and is to be multiplied by both coverages. The adsorbate's atoms vibrate harmonically on a rigid slab, with imaginary modes and those under 50 cm⁻¹ raised to that, which understates the entropy of what is loosely bound. They leave out the layer's own vibrations and the entropy of its arrangements. The products apart have no energy here, so no rise to them is counted.", "°C": [200, 300, 400], "forward": {"rev-vdW-DF2_zero_point_change_to_the_top_eV": -0.03, "rev-vdW-DF2_prefactor_over_the_top_at_300_°C_per_s": "4.9e+13", "log10_rate_constant_per_s": {"rev-vdW-DF2": [11.0, 11.5, 11.9], "r²SCAN+rVV10": [8.3, 9.3, 10.0], "optB88-vdW": [10.6, 11.2, 11.6], "RPBE": [13.0, 13.1, 13.1], "range": [4.7, 3.8, 3.1], "range_without_RPBE": [2.7, 2.2, 1.9]}}, "from_the_gas": {"about": "Of an ideal gas that is trapped at every collision, and then either leaves or takes this step, on 15 sites a nm². It assumes a free way to where the path begins, which may be a ready hole in the layer, so the real chance may be orders of magnitude lower.", "collisions_per_site_and_s_at_10_Pa": [5200.0, 4700.0, 4300.0], "log10_chance_per_collision_if_the_way_in_is_free": {"rev-vdW-DF2": [0.0, 0.0, 0.0], "r²SCAN+rVV10": [0.0, 0.0, 0.0], "optB88-vdW": [0.0, 0.0, 0.0], "RPBE": [-20.7, -18.3, -16.6], "range": [20.7, 18.3, 16.6], "range_without_RPBE": [0.0, 0.0, 0.0]}}}, "in_rev-vdW-DF2": {"apart": {"Rh(Me-amd)(CO)2*": "Rh to 3 Rh; N to 1 Rh; C to 1 Rh"}, "along_the_path": {"before": {"eV_against_the_top_on_the_structures_mesh": -0.14, "parting_Rh1–C19_Å": 2.1, "bonded": "Rh to 3 Rh; C to 1 Rh; Rh to a spectator's O"}, "top": {"eV_against_the_top_on_the_structures_mesh": 0.0, "parting_Rh1–C19_Å": 2.66, "bonded": "Rh to 3 Rh; C to 2 Rh; Rh to a spectator's O"}, "after": {"eV_against_the_top_on_the_structures_mesh": -0.23, "parting_Rh1–C19_Å": 3.1, "bonded": "Rh to 3 Rh; C to 3 Rh; Rh to a spectator's O"}}, "at_the_top": {"bonds_to_the_slab_Å": {"Rh1–Rh(s)": [2.73, 2.76, 3.1], "C19–Rh(s)": [1.88, 2.48]}, "own_bonds_Å": {"Rh1–N6": 2.08, "C2–N6": 1.45, "Rh1–C7": 2.51, "N6–C7": 1.34, "C7–C8": 1.49, "Rh1–N12": 2.08, "C7–N12": 1.32, "N12–C13": 1.44, "Rh1–C17": 1.87, "C17–O18": 1.15, "C19–O20": 1.16}, "bader_charge_e": 0.71, "bader_charges_e": {"Rh1": 0.82, "C2": 0.33, "N6": -1.0, "C7": 1.03, "C8": 0.02, "N12": -1.06, "C13": 0.36, "C17": 1.06, "O18": -1.08, "C19": 0.89, "O20": -1.08}, "work_function_eV": {"the_layer_alone": 6.56, "with_it": 5.2}, "wavenumbers_cm-1": "184i 38 48 61 78 87 91 100 112 124 135 147 173 179 212 221 239 245 275 329 365 383 415 458 488 510 547 564 574 787 924 1008 1034 1055 1077 1117 1130 1177 1348 1369 1385 1406 1413 1419 1432 1440 1443 1478 1537 1914 2040 2917 2918 2951 2971 2977 3021 3048 3058 3060", "to_the_nearest_spectators_Å": ["Rh1–O(l) 2.02", "H3–O(l) 2.21", "H15–O(l) 2.39"], "structure_Å": "Rh1 0.00 0.00 2.20; C2 -1.06 2.58 3.75; H3 -0.64 3.30 3.04; H4 -1.03 3.03 4.76; H5 -2.11 2.40 3.51; N6 -0.34 1.32 3.78; C7 0.93 1.23 4.19; C8 1.63 2.24 5.04; H9 0.96 2.64 5.80; H10 1.96 3.08 4.40; H11 2.52 1.81 5.52; N12 1.47 0.14 3.66; C13 2.87 -0.21 3.69; H14 3.24 -0.13 4.73; H15 3.48 0.44 3.04; H16 2.99 -1.25 3.37; C17 -0.66 -1.47 3.14; O18 -0.99 -2.29 3.87; C19 -2.57 0.32 1.60; O20 -3.12 0.37 2.63; Rh(s) 1.11 0.24 -0.28; Rh(s) -1.61 0.29 -0.02; Rh(s) -0.20 -1.98 -0.18; Rh(s) -4.23 0.31 -0.25; O(l) 0.90 1.54 1.25; O(l) -0.09 4.10 1.05; O(l) 3.69 1.77 1.06"}}, "notes": ["Where a top lies below the reactants or the products, the barrier is only the rise to the higher of those.", "In RPBE the reactant lies above the free molecule at this structure, so barriers and rates from that state mean little there."], "notes_on_the_results": {"doubts": ["Rh(Me-amd)(CO)2* on the clean face has a ligand that touches its Rh only by another atom than the usual C, which is 2.60 Å away."]}, "run_times": ["a search for a fragment's layers with the learned potential PET-MAD (133 atoms): 1,316 s on 16 vCPUs (AMD EPYC).", "anneals by molecular dynamics, and relaxations with a learned potential, and not DFT (116 atoms): 147 s on one shared H100.", "relaxations with a learned potential, and not DFT (116 atoms): 1 s on one shared H100.", "rev-vdW-DF2 relaxation of a slab in our DFT code, 4 runs (116 atoms): 80 to 96 s each on 16 vCPUs (AMD EPYC).", "rev-vdW-DF2 single point on a slab in our DFT code, with a search for lower electronic states, 3 runs (116 atoms): 46 to 789 s each on 16 vCPUs (AMD EPYC).", "a search for a fragment's poses with the learned potential PET-MAD (120 atoms): 2,304 s on 16 vCPUs (AMD EPYC).", "a search for a step's saddles with the learned potential PET-MAD, 2 runs (120 to 136 atoms): 1,430 to 2,094 s each on 16 vCPUs (AMD EPYC).", "a search for a fragment's poses among spectators with the learned potential PET-MAD (136 atoms): 1,751 s on 16 vCPUs (Intel Xeon).", "rev-vdW-DF2 search for a saddle and its ends in our DFT code, with the learned potential PET-MAD choosing the steps (136 atoms): 3,599 s on 16 vCPUs (Intel Xeon).", "r²SCAN+rVV10 single point on a slab in our DFT code, with a search for lower electronic states, 2 runs (116 to 136 atoms): 272 to 962 s each on 16 vCPUs (AMD EPYC, Intel Xeon).", "optB88-vdW single point on a slab in our DFT code, with a search for lower electronic states, 2 runs (116 to 136 atoms): 91 to 294 s each on 16 vCPUs (AMD EPYC, Intel Xeon).", "RPBE single point on a slab in our DFT code, with a search for lower electronic states, 2 runs (116 to 136 atoms): 90 to 117 s each on 16 vCPUs (AMD EPYC, Intel Xeon).", "a run of our DFT code that needed more memory (136 atoms): 1,169 s on 16 vCPUs (AMD EPYC).", "rev-vdW-DF2 single point on a slab in our DFT code, with a search for lower electronic states (136 atoms): 456 s on 32 vCPUs (AMD EPYC).", "rev-vdW-DF2 force constants of an adsorbate by finite differences in our DFT code, 4 runs (136 atoms): 1,116 to 2,031 s each on 16 vCPUs (AMD EPYC, Intel Xeon)."]}